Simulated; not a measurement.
{"case": "Zr in place of Ti at the interface of C49-TiSi₂(010) on Si(001)", "method": "The results below are calculated by density functional theory, and not measured. Each follows the name of its functional. The learned potential PET-MAD relaxed 172 starting structures. From its lowest and undistorted sites, r²SCAN in our DFT code (PAW, 500 eV, Gaussian smearing of 0.1 eV) relaxed 7 to 0.02 eV/Å on a shifted 3×3 k-mesh, and gave the listed sites' values on 6×6. The slab has a dipole correction. Its two ends are held, at the distance that PET-MAD's relaxation or else the clean cell gave, unless r²SCAN's stress across it was over 0.3 GPa and so reset that. HSE06, also in our DFT code, ran on the whole cell at r²SCAN's structures. Its value is its difference from r²SCAN on 4×4, added to r²SCAN's. Taking that on 3×3 instead moves the energies and shifts that are given by up to 0.01 eV. For 3 of HSE06's sites our DFT code warned that a state with a gap or unpaired electrons might lie lower, which wasn't pursued. Band edges are the bulk crystal's in the same functional, placed in the cell by the potential at its atoms. For the lower density, only each region's lowest site, and any undistorted rival of a distorted one, were relaxed again by r²SCAN in a wider cell, with spin where they had it and values on 3×3. The meshes leave a change of under about 0.03 eV between the densities unresolved. A site has spin only where a moment is given. Nothing has spin–orbit coupling.", "check_against_measurements": "This method failed its check against measurements: r²SCAN missed 14 segregation and partition energies at silicides and germanides by 0.46 eV (root mean square), against 0.28 eV for guessing zero, though nearly all of those rest on one study each and about half weren't at equilibrium. Its shifts at the lowest site missed 22 measured changes in the effective barrier, mostly at unknown densities of dopant, by 0.26 eV, against 0.29 eV for guessing no change, and had the right sign for only 11 of the 15 that were 0.1 eV or more. No measurement tested the segregation energy from the semiconductor's interior, which site is lowest, the barriers themselves, or any value in HSE06 or at the lower density.", "numerical_checks": "In 24 cases at contacts, r²SCAN single points in VASP came within 0.08 eV of our DFT code's for one segregation energy each and any shift, and a finer k-mesh moved those by up to 0.04 eV. A longer search found no lower site for that energy but for a form of Se in Si that only a dense sheet can take. A slab thinner by a fifth moved four dopants' energies at one contact by up to 0.07 eV from the semiconductor's interior and 0.13 eV from the metal's.", "limits": "This is one ordered interface at 0 K, with one dopant atom in each cell. It has no steps, dislocations, vacancies, clusters or second phases, which can dominate a real sample, and nothing tests whether so much of the dopant would dissolve.", "interface": "Calculated figures here are r²SCAN's, unless another method is named. C49-TiSi₂ (space group Cmcm, with a = 3.53, b = 13.52 and c = 3.57 Å before straining) is laid with its (010) face on Si(001), and its [0 0 1] direction along the semiconductor's [1 3 0]. The semiconductor has r²SCAN's own lattice, and the contact is strained to fit it, by −3.4% along that direction and −2.4% across it. That leaves it under a mean compression of 8.3 GPa, which a relaxed film lacks. That stress raises a dopant's energy inside the contact by about 0.26 eV for each 5 Å³ that it adds, and does the opposite for one that shrinks the crystal. This orientation was picked because it fits a small cell, and needn't be the one in which a real film grows. The Si ends in a plane of 4 Si, with 1 bond between those atoms. The next plane has 5 Si, and the one over it 5 Ti. The bonds from the semiconductor to the contact, up to 1.2 times the sum of the covalent radii, are 6 Si–Si of 2.36 to 2.56 Å and 4 Si–Ti of 2.67 to 2.79 Å. The slab has 29 Å of the semiconductor under 17 Å of the contact. The contact's far face is held on the strained crystal's sites, and is bare. Hydrogen closes every bond of the semiconductor's far face. The learned potential PET-MAD searched over where each crystal ends and how the two lie, with single atoms of Ti and Si added or removed, and r²SCAN relaxed 10 of its lowest structures. The lowest of those was taken. Short anneals with that potential then found no lower arrangement of the same atoms, and in r²SCAN another is only 0.10 eV higher. The search may have missed a lower structure, and kept only abrupt ones, so any mixing or further reaction of the two crystals is left out. The structure wasn't compared with a measured one.", "definitions": "The segregation energy is that of the cell with Zr on the lowest site found at the interface, less that with it on the lowest found in one side's interior, both in place of Ti. It is negative where the dopant prefers the interface, which reaches from about 2.9 Å under the boundary to 4.7 Å over it. The boundary is the height at which Si, below, meets C49-TiSi₂. The energies in sites count from that lowest site at the interface. Every cell is neutral and has one dopant, so in an interior too the dopants form a sheet. Its carriers can pass to the other side, 1 to 2 nm away, so that reference isn't a bulk crystal's at a set Fermi level. The shift is the doped cell's barrier for electrons less the clean cell's, from the electrostatic potential at the deep atoms of each side, so that it includes any band bending in the first 1 to 2 nm. The barrier for holes changes by as much the other way. A barrier lies between the Fermi level and a band edge of bulk Si, and is negative where the Fermi level is in that band. Zr was also tried in place of Si or as an interstitial, with DFT only where the potential put that near the lowest. Sites that replace different atoms are compared at the chemical potentials that the crystals Si and TiSi₂ set.", "warnings": ["Some of these results are doubtful; see the notes after them."], "dopant_density_in_1e14_per_cm2": 1.69, "segregation_energy_eV": {"from the interior of C49-TiSi₂": {"r2SCAN": -0.48, "HSE06": -0.42}}, "electron_barrier_shift_eV": {"r2SCAN": 0.01, "HSE06": 0.01}, "lowest_site_at_the_interface": {"relaxed_in": "r2SCAN", "place": "the second atomic layer of C49-TiSi₂", "sort": "in place of Ti", "height_over_the_boundary_A": 1.5, "neighbours": "10 Si at 2.64 to 2.89 Å and 4 Ti at 3.44 to 3.49 Å", "replaces_atom": 121}, "barriers_eV": {"r2SCAN": {"clean": {"for electrons": 0.4, "for holes": 0.38}, "doped": {"for electrons": 0.41, "for holes": 0.37}}, "HSE06": {"clean": {"for electrons": 0.53, "for holes": 0.62}, "doped": {"for electrons": 0.54, "for holes": 0.61}}}, "at_a_lower_density_in_r2SCAN": {"dopant_density_in_1e14_per_cm2": 0.84, "segregation_energy_eV": {"from the interior of C49-TiSi₂": -0.51}, "electron_barrier_shift_eV": 0.01, "neighbours_at_the_interface": "10 Si at 2.66 to 2.89 Å and 4 Ti at 3.44 to 3.50 Å"}, "over_all_sorts_of_site_in_r2SCAN": {"lowest_sort": {"at the interface": "in place of Ti", "inside Si": "as an interstitial", "inside C49-TiSi₂": "in place of Ti"}, "segregation_energy_eV": {"from the interior of Si": -4.01, "from the interior of C49-TiSi₂": -0.48}, "electron_barrier_shift_eV": 0.01}, "sites": [{"relaxed_in": "r2SCAN", "place": "the interior of Si", "sort": "as an interstitial", "height_over_the_boundary_A": -13.1, "neighbours": "10 Si at 2.51 to 2.84 Å", "counts_as_the_interface": false, "energy_eV": {"r2SCAN": 4.01}, "raises_the_upper_ends_levels_against_the_lowers_by_eV": {"r2SCAN": 0.19}}, {"relaxed_in": "r2SCAN", "place": "the second atomic layer of C49-TiSi₂", "sort": "in place of Ti", "height_over_the_boundary_A": 1.5, "neighbours": "10 Si at 2.64 to 2.89 Å and 4 Ti at 3.44 to 3.49 Å", "replaces_atom": 121, "counts_as_the_interface": true, "energy_eV": {"r2SCAN": 0.0, "HSE06": 0.0}, "electron_barrier_shift_eV": {"r2SCAN": 0.01, "HSE06": 0.01}}, {"relaxed_in": "r2SCAN", "place": "the second atomic layer of C49-TiSi₂", "sort": "in place of Ti", "height_over_the_boundary_A": 1.5, "neighbours": "9 Si at 2.61 to 3.40 Å and 4 Ti at 3.36 to 3.44 Å", "replaces_atom": 101, "counts_as_the_interface": true, "energy_eV": {"r2SCAN": 0.08, "HSE06": 0.03}, "electron_barrier_shift_eV": {"r2SCAN": 0.0, "HSE06": 0.0}}, {"relaxed_in": "r2SCAN", "place": "the second atomic layer of C49-TiSi₂", "sort": "in place of Ti", "height_over_the_boundary_A": 1.6, "neighbours": "9 Si at 2.59 to 2.96 Å and 4 Ti at 3.32 to 3.64 Å", "replaces_atom": 106, "largest_move_of_another_atom_A": 1.4, "counts_as_the_interface": true, "energy_eV": {"r2SCAN": 0.23}, "electron_barrier_shift_eV": {"r2SCAN": 0.01}}, {"relaxed_in": "r2SCAN", "place": "the second atomic layer of C49-TiSi₂", "sort": "in place of Ti", "height_over_the_boundary_A": 1.6, "neighbours": "9 Si at 2.57 to 2.79 Å and 4 Ti at 3.36 to 3.51 Å", "replaces_atom": 106, "counts_as_the_interface": true, "energy_eV": {"r2SCAN": 0.4}, "electron_barrier_shift_eV": {"r2SCAN": 0.08}}, {"relaxed_in": "r2SCAN", "place": "the interior of C49-TiSi₂", "sort": "in place of Ti", "height_over_the_boundary_A": 8.6, "neighbours": "10 Si at 2.59 to 2.88 Å and 6 Ti at 3.35 to 3.44 Å", "replaces_atom": 127, "counts_as_the_interface": false, "energy_eV": {"r2SCAN": 0.48, "HSE06": 0.42}}], "change_in_an_electrons_potential_energy": {"about": "In r²SCAN, with the dopant on that lowest site: the median over the other atoms in slices of 4 Å, against the deep atoms of Si.", "height_over_the_boundary_A": [-29, -26, -23, -19, -14, -10, -6, -2, 3, 7, 10, 14, 17], "eV": [0.0, 0.0, 0.0, 0.0, 0.0, 0.0, 0.0, 0.0, 0.03, 0.0, 0.0, -0.01, -0.01]}, "structures": {"about": "Cartesian positions in Å, both relaxed in r²SCAN. The doped one has the lowest site at the interface, and began from PET-MAD's relaxed structure. Atoms count from 1.", "cell": [[7.6993, 0.0, 0.0], [0.0, 7.6993, 0.0], [0.0, 0.0, 61.1547]], "boundary_z": 37.22, "held_atoms": [1, 2, 9, 10, 17, 18, 25, 26, 33, 34, 35, 36, 37, 38, 39, 40, 141, 143, 144, 149, 151, 152, 157, 159, 160, 165, 167, 168, 173, 175, 176], "clean": ["Si 3.557 3.854 7.873", "Si 3.905 5.779 9.159", "Si 5.825 1.930 10.520", "Si 5.788 3.855 11.880", "Si 0.014 0.005 13.240", "Si 0.016 1.930 14.601", "Si 1.941 5.780 15.962", "Si 1.941 0.005 17.323", "Si 3.558 0.004 7.873", "Si 3.905 1.929 9.159", "Si 5.825 5.779 10.520", "Si 5.788 0.005 11.880", "Si 0.014 3.855 13.240", "Si 0.016 5.780 14.601", "Si 1.941 1.930 15.962", "Si 1.941 3.856 17.323", "Si 7.406 3.855 7.877", "Si 0.056 5.780 9.162", "Si 1.976 1.930 10.520", "Si 1.939 3.855 11.880", "Si 3.864 0.005 13.241", "Si 3.866 1.930 14.602", "Si 5.791 5.780 15.963", "Si 5.791 0.006 17.325", "Si 7.405 0.005 7.877", "Si 0.055 1.930 9.162", "Si 1.977 5.780 10.520", "Si 1.939 0.005 11.880", "Si 3.864 3.855 13.241", "Si 3.866 5.780 14.602", "Si 5.791 1.930 15.963", "Si 5.791 3.855 17.325", "H 2.084 3.853 7.670", "H 4.124 3.854 6.500", "H 2.085 0.004 7.669", "H 4.125 0.004 6.500", "H 0.270 3.855 6.503", "H 5.932 3.857 7.678", "H 5.931 0.006 7.679", "H 0.269 0.005 6.503", "Si 3.865 3.856 18.685", "Si 3.865 5.781 20.047", "Si 5.790 1.931 21.404", "Si 5.790 3.855 22.765", "Si 0.012 0.007 24.131", "Si 0.013 1.932 25.493", "Si 1.941 5.781 26.832", "Si 1.935 7.697 28.195", "Si 3.852 3.857 29.578", "Si 3.865 0.006 18.685", "Si 3.864 1.931 20.046", "Si 5.791 5.781 21.406", "Si 5.791 0.008 22.765", "Si 0.011 3.855 24.130", "Si 0.007 5.780 25.491", "Si 1.941 1.932 26.847", "Si 1.947 3.865 28.195", "Si 3.840 0.003 29.572", "Si 0.017 3.856 18.685", "Si 0.017 5.780 20.047", "Si 1.941 1.931 21.411", "Si 1.941 3.857 22.774", "Si 3.871 0.007 24.130", "Si 3.869 1.931 25.493", "Si 5.791 5.781 26.871", "Si 5.788 0.012 28.233", "Si 0.042 3.861 29.572", "Si 0.017 0.006 18.685", "Si 0.018 1.931 20.046", "Si 1.941 5.781 21.410", "Si 1.941 0.006 22.774", "Si 3.869 3.856 24.131", "Si 3.875 5.782 25.491", "Si 5.791 1.931 26.862", "Si 5.794 3.851 28.233", "Si 0.031 0.006 29.578", "Si 3.858 5.783 30.941", "Si 5.791 1.932 32.186", "Si 5.746 3.801 33.576", "Si 7.690 7.697 35.047", "Si 0.005 1.911 36.420", "Si 3.450 6.584 38.231", "Si 3.818 1.926 30.931", "Si 5.791 5.782 32.290", "Si 5.836 0.063 33.577", "Si 7.598 3.819 35.003", "Si 7.041 5.776 36.259", "Si 1.941 1.935 37.767", "Si 0.025 5.780 30.941", "Si 1.941 1.932 32.390", "Si 1.907 3.900 33.739", "Si 3.984 0.047 35.004", "Si 3.878 1.955 36.421", "Si 6.501 0.504 38.177", "Si 0.065 1.937 30.931", "Si 1.941 5.782 32.319", "Si 1.975 7.664 33.739", "Si 3.892 3.867 35.048", "Si 4.540 5.789 36.260", "Si 5.080 3.367 38.178", "Ti 1.166 7.320 38.961", "Ti 6.557 0.385 42.940", "Si 1.170 7.319 43.556", "Si 7.329 6.559 40.881", "Si 0.401 1.165 40.927", "Ti 4.208 1.212 38.957", "Ti 1.941 1.936 42.971", "Si 4.256 1.167 43.559", "Si 2.696 0.401 40.921", "Si 3.481 2.706 40.927", "Ti 2.716 4.250 38.961", "Ti 0.389 5.016 42.934", "Si 2.711 4.252 43.556", "Si 1.185 3.470 40.921", "Si 1.941 5.785 40.912", "Ti 7.373 2.658 38.957", "Ti 5.024 3.486 42.940", "Si 7.325 2.704 43.559", "Si 5.790 1.936 40.916", "Si 6.557 4.242 40.883", "Ti 5.791 5.785 38.748", "Ti 3.493 6.555 42.934", "Si 5.790 5.785 43.573", "Si 4.252 5.012 40.881", "Si 5.024 7.328 40.883", "Si 0.433 4.986 38.231", "Ti 2.710 0.396 45.803", "Si 0.400 1.162 45.160", "Ti 5.790 1.936 45.805", "Si 3.481 2.709 45.160", "Ti 4.252 5.016 45.806", "Si 1.941 5.785 45.165", "Ti 1.171 3.476 45.803", "Si 6.561 4.243 45.169", "Ti 7.329 6.555 45.806", "Si 5.020 7.327 45.169", "Ti 0.401 1.166 49.816", "Si 2.710 0.396 50.507", "Si 1.171 7.326 47.814", "Si 1.941 1.936 47.817", "Ti 4.250 1.166 52.649", "Si 1.941 1.936 52.151", "Si 2.711 0.397 54.654", "Si 3.480 2.706 54.655", "Ti 3.481 2.706 49.816", "Si 5.790 1.936 50.507", "Si 4.251 1.166 47.815", "Si 5.020 3.476 47.819", "Ti 7.330 2.706 52.649", "Si 5.020 3.476 52.151", "Si 5.790 1.936 54.654", "Si 6.560 4.246 54.655", "Ti 1.941 5.786 49.816", "Si 4.250 5.016 50.507", "Si 2.710 4.246 47.814", "Si 3.480 6.557 47.819", "Ti 5.790 5.786 52.649", "Si 3.481 6.556 52.150", "Si 4.250 5.016 54.654", "Si 5.020 7.326 54.655", "Ti 6.560 4.246 49.818", "Si 1.171 3.476 50.507", "Si 7.330 2.706 47.815", "Si 0.401 5.015 47.819", "Ti 2.710 4.246 52.649", "Si 0.401 5.016 52.150", "Si 1.171 3.476 54.654", "Si 1.941 5.786 54.655", "Ti 5.021 7.326 49.818", "Si 7.330 6.556 50.507", "Si 5.790 5.786 47.816", "Si 6.561 0.396 47.819", "Ti 1.171 7.326 52.649", "Si 6.560 0.396 52.151", "Si 7.330 6.556 54.654", "Si 0.401 1.166 54.655"], "doped": ["Si 3.557 3.854 7.714", "Si 3.905 5.779 9.000", "Si 5.825 1.930 10.361", "Si 5.788 3.855 11.721", "Si 0.014 0.006 13.082", "Si 0.017 1.931 14.443", "Si 1.942 5.781 15.804", "Si 1.941 0.006 17.166", "Si 3.558 0.004 7.714", "Si 3.905 1.929 9.000", "Si 5.825 5.780 10.361", "Si 5.788 0.005 11.721", "Si 0.014 3.855 13.082", "Si 0.016 5.780 14.443", "Si 1.942 1.931 15.805", "Si 1.942 3.856 17.166", "Si 7.406 3.855 7.718", "Si 0.056 5.780 9.003", "Si 1.976 1.930 10.361", "Si 1.939 3.855 11.721", "Si 3.864 0.006 13.083", "Si 3.867 1.931 14.444", "Si 5.791 5.781 15.806", "Si 5.791 0.006 17.168", "Si 7.405 0.005 7.718", "Si 0.055 1.930 9.002", "Si 1.977 5.780 10.361", "Si 1.939 0.006 11.721", "Si 3.864 3.855 13.082", "Si 3.867 5.780 14.444", "Si 5.791 1.931 15.806", "Si 5.791 3.856 17.168", "H 2.084 3.853 7.510", "H 4.124 3.854 6.341", "H 2.085 0.004 7.510", "H 4.125 0.004 6.341", "H 0.270 3.855 6.344", "H 5.932 3.857 7.519", "H 5.931 0.006 7.520", "H 0.269 0.005 6.343", "Si 3.866 3.857 18.528", "Si 3.866 5.781 19.891", "Si 5.791 1.932 21.247", "Si 5.790 3.855 22.610", "Si 0.013 0.009 23.976", "Si 0.014 1.933 25.340", "Si 1.942 5.783 26.676", "Si 1.934 7.696 28.042", "Si 3.855 3.860 29.425", "Si 3.865 0.006 18.528", "Si 3.865 1.932 19.889", "Si 5.791 5.782 21.251", "Si 5.792 0.009 22.609", "Si 0.012 3.855 23.975", "Si 0.008 5.781 25.334", "Si 1.942 1.933 26.696", "Si 1.949 3.869 28.042", "Si 3.840 -0.002 29.419", "Si 0.018 3.857 18.528", "Si 0.018 5.781 19.891", "Si 1.942 1.932 21.255", "Si 1.941 3.857 22.617", "Si 3.872 0.010 23.975", "Si 3.870 1.933 25.340", "Si 5.791 5.783 26.713", "Si 5.787 0.011 28.078", "Si 0.043 3.869 29.418", "Si 0.018 0.007 18.528", "Si 0.019 1.932 19.889", "Si 1.942 5.782 21.255", "Si 1.942 0.007 22.617", "Si 3.870 3.856 23.976", "Si 3.875 5.784 25.334", "Si 5.791 1.933 26.709", "Si 5.796 3.855 28.078", "Si 0.028 0.007 29.425", "Si 3.860 5.782 30.796", "Si 5.792 1.934 32.026", "Si 5.734 3.791 33.429", "Si 7.707 7.693 34.899", "Si 0.013 1.893 36.308", "Si 3.349 6.571 38.037", "Si 3.820 1.924 30.770", "Si 5.791 5.783 32.152", "Si 5.849 0.078 33.429", "Si 7.591 3.786 34.851", "Si 7.076 5.748 36.079", "Si 1.941 1.936 37.669", "Si 0.024 5.784 30.796", "Si 1.941 1.934 32.222", "Si 1.899 3.888 33.582", "Si 3.991 0.084 34.849", "Si 3.869 1.975 36.308", "Si 6.505 0.596 38.053", "Si 0.063 1.943 30.769", "Si 1.942 5.783 32.175", "Si 1.984 7.678 33.581", "Si 3.876 3.875 34.899", "Si 4.504 5.822 36.078", "Si 5.074 3.276 38.056", "Ti 1.145 7.336 38.940", "Ti 6.555 0.392 42.935", "Si 1.169 7.322 43.552", "Si 7.334 6.567 40.900", "Si 0.399 1.177 40.910", "Ti 4.186 1.173 38.918", "Ti 1.940 1.935 42.963", "Si 4.252 1.166 43.553", "Si 2.689 0.395 40.907", "Si 3.481 2.694 40.910", "Ti 2.736 4.235 38.941", "Ti 0.394 5.016 42.939", "Si 2.712 4.248 43.552", "Si 1.191 3.476 40.907", "Si 1.940 5.785 40.888", "Ti 7.393 2.697 38.918", "Ti 5.024 3.479 42.935", "Si 7.328 2.705 43.553", "Si 5.790 1.936 40.890", "Si 6.567 4.237 40.894", "Zr 5.789 5.785 38.667", "Ti 3.486 6.554 42.939", "Si 5.790 5.785 43.564", "Si 4.246 5.003 40.900", "Si 5.012 7.333 40.893", "Si 0.531 4.999 38.040", "Ti 2.710 0.395 45.802", "Si 0.400 1.164 45.158", "Ti 5.790 1.936 45.803", "Si 3.480 2.707 45.158", "Ti 4.252 5.015 45.802", "Si 1.940 5.785 45.161", "Ti 1.170 3.476 45.802", "Si 6.561 4.244 45.163", "Ti 7.328 6.556 45.802", "Si 5.019 7.327 45.164", "Ti 0.400 1.166 49.815", "Si 2.710 0.396 50.504", "Si 1.171 7.326 47.812", "Si 1.940 1.936 47.815", "Ti 4.250 1.166 52.649", "Si 1.940 1.936 52.148", "Si 2.711 0.397 54.654", "Si 3.480 2.706 54.655", "Ti 3.480 2.706 49.815", "Si 5.790 1.936 50.505", "Si 4.251 1.166 47.813", "Si 5.020 3.476 47.816", "Ti 7.330 2.706 52.649", "Si 5.020 3.476 52.148", "Si 5.790 1.936 54.654", "Si 6.560 4.246 54.655", "Ti 1.940 5.786 49.814", "Si 4.250 5.015 50.504", "Si 2.710 4.245 47.812", "Si 3.480 6.556 47.816", "Ti 5.790 5.786 52.649", "Si 3.480 6.555 52.147", "Si 4.250 5.016 54.654", "Si 5.020 7.326 54.655", "Ti 6.559 4.246 49.816", "Si 1.171 3.476 50.504", "Si 7.329 2.706 47.813", "Si 0.401 5.015 47.816", "Ti 2.710 4.246 52.649", "Si 0.400 5.016 52.148", "Si 1.171 3.476 54.654", "Si 1.941 5.786 54.655", "Ti 5.021 7.325 49.816", "Si 7.330 6.556 50.504", "Si 5.790 5.785 47.813", "Si 6.560 0.396 47.816", "Ti 1.171 7.326 52.649", "Si 6.560 0.396 52.148", "Si 7.330 6.556 54.654", "Si 0.401 1.166 54.655"]}, "notes_on_the_results": {"warnings": ["In r²SCAN the fit leaves C49-TiSi₂ under a mean pressure of 8.3 GPa, which can move a misfitting dopant's energy there by tenths of an eV from a relaxed film's."]}, "run_times": ["r²SCAN relaxation in our DFT code, 15 runs (176 to 352 atoms): 179 to 623 s each on 16 vCPUs (AMD EPYC).", "search of the dopant's sites with the learned potential PET-MAD (176 atoms): 709 s on 16 vCPUs (AMD EPYC).", "r²SCAN single point in our DFT code, 19 runs (2 to 352 atoms): 3 to 1,112 s each on 16 vCPUs (AMD EPYC, Intel Xeon).", "HSE06 single point in our DFT code, 4 runs (176 atoms): 357 to 773 s each on 60 vCPUs (Intel Xeon).", "HSE06 single point in our DFT code, 4 runs (176 atoms): 312 to 357 s each on 32 vCPUs (AMD EPYC).", "r²SCAN single point in our DFT code, 2 runs (352 atoms): 337 to 360 s each on 32 vCPUs (AMD EPYC).", "r²SCAN band edges of a bulk crystal in our DFT code, 2 runs (2 atoms): 5 s each on 16 vCPUs (AMD EPYC).", "HSE06 band edges of a bulk crystal in our DFT code (2 atoms): 7 s on 16 vCPUs (AMD EPYC)."]}